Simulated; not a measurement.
{"reaction": "[Co(H₂O)₆]²⁺ + H₂NSO₃⁻ ⇌ [Co(H₂NSO₃)(H₂O)₅]⁺ + H₂O", "what": "Binding of H₂NSO₃⁻, to give Co(II) with 1 × sulfamate, at a net charge of +1", "ligand": {"name": "sulfamate", "as_a_neutral_molecule": "H₃NSO₃", "SMILES_without_its_movable_protons,_and_with_its_donors_numbered": "[O-:1]S([NH2:4])(=[O:2])=[O:3]"}, "about": "An equilibrium in water at 25 °C and infinite dilution, of the sort that decides what wet etches, cleans and polishes dissolve and keep in solution. A complex here has one central atom, and is given in its lowest form found, with whatever number of bound waters that has. Ions and ligands are crossed to fill series, so many of these species would really precipitate, polymerise or react further, or form too slowly to be seen, and none of that is considered.", "series": ["Binding of H₂NSO₃⁻, to give M(II) with 1 × sulfamate, at a net charge of +1", "Binding of L, with a charge of −1, to give Co(II) with 1 × L, at a net charge of +1", "Binding of H₂NSO₃⁻, to give Co(II) with n × sulfamate, at a net charge of +2 − n"], "method": {"solvent": "There are two models of the water, both inside a continuum. The fuller one gives each solute 12 explicit outer waters, beyond any that are bound to its centre. The other has no outer waters. The continuum has no hydrogen bonds, and hydrates small or highly charged ions too weakly, so without outer waters a reaction that neutralises charge is often too favourable by many powers of ten.", "structures": "The learned potential OrbMol-v2, with a cheap continuum and corrections from DFT, searched the number of bound waters, the donors, the protons' places, the shape and the conformation. The lowest forms were then relaxed in B3LYP-D4 by PySCF, in C-PCM water with SMD's radii, with def2-SVP on H to F, def2-TZVP on heavier atoms (less the main groups' f functions), and diffuse functions on N, chalcogens and halogens. They were ranked by their free energy in ωB97M-V, the main method, less 8 kJ/mol for each bound water, which is our estimate of its gain from outer waters. The lowest was given outer waters, as were any close second and any likely form with one or two more bound waters, which may last only among outer ones. The lowest of those was then taken, by that method and the potential's vibrations, or by DFT's own where those were in doubt. It's used in every method. The model with no outer waters uses the form from which that cluster was begun, which needn't be its own lowest. Except under its clusters, a species is described below as it is with no outer waters.", "outer_waters": "The learned potential searched about 250 arrangements of the outer waters on that form, and B3LYP-D4 relaxed the whole of the likeliest cluster in which the solute keeps its protons and ligands. Its vibrations are from one-sided differences of DFT's forces, less the potential's estimate of their anharmonic error. A solute X has the chemical potential of X(H₂O)₁₂, less that of (H₂O)₁₂ at a twelfth of the liquid's concentration. One minimum so stands for the liquid's many arrangements. Bound waters may come off as it relaxes, which leaves more than 12 outer ones, and those further ones are subtracted at water's own chemical potential. The solute's conformation isn't searched again among the waters, so it may keep an inner hydrogen bond that they would really open. A free ligand, or an ion with only water's ligands, usually has the mean of two or three independent searches. Any CCSD(T) value with outer waters is ωB97M-V's, plus what CCSD(T) changes in the reaction without them, in which each proton is for this counted as H₃O⁺ less H₂O. There is none if a species has another form among the waters.", "free_energies": "All methods share the terms for nuclear motion: a rigid rotor with B3LYP-D4's unscaled harmonic vibrations, from differences of its forces, with Grimme's free-rotor entropy for modes under about 100 cm⁻¹. Small imaginary wavenumbers, which waters' nearly free turns often give, count as real. The terms include the spin's multiplicity and the symmetry number, which for a complex and its clusters is that of its donors on the nearest ideal polyhedron, halved if it's chiral and its ligand isn't. A linear complex has the whole molecule's, if that is larger. Other forms, conformers and orbital degeneracy aren't counted. Solutes are at 1 mol/L, and water is the pure liquid.", "energies": "Final energies are single points by PySCF, in the def2-TZVPD basis with density fitting, in SMD's continuum of water at 25 °C, with SMD18's radii for Br and I and at least 2 Å for each metal. Elements past Kr have def2's scalar-relativistic core potentials, and there is no other relativity, no spin–orbit coupling and no counterpoise correction. The second continuum is C-PCM, with 1.2 times the van der Waals radii (1.32 Å for H, and at least 2.4 Å for metals) and no surface tensions. The values in a vacuum are on the same structures. There most ions with two or more negative charges don't bind their last electrons, which only the basis holds in. Open shells are unrestricted. Several fillings of the centre's open shell were tried where its levels lie close.", "water": "With outer waters, a water molecule's chemical potential is the step from (H₂O)₁₂ to (H₂O)₁₃, by the means of about 16 searches of each. Without them, it's that of one molecule in the continuum, at 55.34 mol/L.", "properties": "Charges, spins and Wiberg's bond orders are of ωB97M-V's orbitals in SMD, in intrinsic atomic orbitals that are built on the free atoms' Hartree–Fock orbitals. The frontier levels are that calculation's too, where the lowest empty one is often a diffuse state, and the dipole is about the centre of mass.", "tests": "Of 464 species that were searched again with twice the starts, 13 came out over 14 kJ/mol lower with outer waters, which is 2.5 powers of ten in a constant, and 13 as much higher. The largest fall was 25 kJ/mol. Of 925 searches of outer waters on ions that had several, 1 ended over 25 kJ/mol above their middle one, or the lower of two. Such a stray is left out, but wouldn't be noticed in a complex with a ligand, which nearly always has only one. In 189 reactions with no outer waters, ωB97M-V/def2-QZVPPD was 2.9 kJ/mol from the main method on average (4.2% of their free energies' mean size). In 189 reactions with no outer waters, ωB97M-V by Psi4 was 0.9 kJ/mol from the main method on average (1.3% of their free energies' mean size).", "runs": "The runs below include those on rival forms, whose warnings needn't apply to the forms that are used."}, "results": [{"model": "with 12 outer waters", "equation": "[Co(H₂O)₆]²⁺ + H₂NSO₃⁻ ⇌ [Co(H₂NSO₃)(H₂O)₅]⁺ + H₂O", "known_error": "Against 553 binding constants that were measured, or follow from measured constants, ωB97M-V's values with 12 outer waters were 2.5 powers of ten off on average (50% of their mean size), with a mean error of +1.8. The other methods' average misses were: PBE0-D3(BJ) 3.3, r²SCAN-D4 2.9, CCSD(T) 2.5 (on 131). Between like-charged cases that differ only in the ion or the ligand, the 2741 changes were off by 67% of their measured mean size, and 92% of the 1754 of a power of ten or more had the right sign. Within one oxidation state, the 2708 changes were off by 67% of their measured mean size, and 92% of the 1736 of a power of ten or more had the right sign. The check of ωB97M-V, whose marks were 2 powers of ten, 50% and 85%, was missed. For the 270 with a ligand that we class, like this one, as binding by one donor, the mean error was +0.3, with a standard deviation of 1.9. For the 137 with this case's charges, the mean error was +1.3, with a standard deviation of 2.0. For the 52 with this ion, the mean error was +2.8, with a standard deviation of 2.4. Too few have this ligand to give an error for those.", "scatter": "Independent searches of one solute's outer waters scatter by about 6 kJ/mol, which here is a standard deviation of about 1.3 in the value.", "log₁₀ K of binding": {"ωB97M-V": 3.0, "PBE0-D3(BJ)": 4.3, "r²SCAN-D4": 3.7}, "agreement": "The 3 methods agree in sign, and span 1.3, or 43% of ωB97M-V's value. They share the structures and the model of the water, whose errors aren't in that spread."}, {"model": "with no outer waters", "equation": "[Co(H₂O)₆]²⁺ + H₂NSO₃⁻ ⇌ [Co(H₂NSO₃)(H₂O)₅]⁺ + H₂O", "known_error": "Against 553 binding constants that were measured, or follow from measured constants, ωB97M-V's values with no outer waters were 9.3 powers of ten off on average (185% of their mean size), with a mean error of +9.3. The other methods' average misses were: PBE0-D3(BJ) 10.0, r²SCAN-D4 10.1, LC-ωPBE-D3(BJ) 10.4, CCSD(T) 9.1 (on 188). Between like-charged cases that differ only in the ion or the ligand, the 2741 changes were off by 121% of their measured mean size, and 93% of the 1754 of a power of ten or more had the right sign. Within one oxidation state, the 2708 changes were off by 120% of their measured mean size, and 93% of the 1736 of a power of ten or more had the right sign. The check of ωB97M-V, whose marks were 2 powers of ten, 50% and 85%, was missed. For the 270 with a ligand that we class, like this one, as binding by one donor, the mean error was +6.9, with a standard deviation of 5.1. For the 137 with this case's charges, the mean error was +7.7, with a standard deviation of 4.2. For the 52 with this ion, the mean error was +7.8, with a standard deviation of 5.1. Too few have this ligand to give an error for those.", "log₁₀ K of binding": {"ωB97M-V": 2.4, "PBE0-D3(BJ)": 3.5, "r²SCAN-D4": 3.5, "LC-ωPBE-D3(BJ)": 3.1}, "agreement": "The 4 methods agree in sign, and span 1.1, or 46% of ωB97M-V's value. They share the structures and the model of the water, whose errors aren't in that spread.", "in_another_continuum": {"ωB97M-V in C-PCM": 5.3}}], "free_energy's_parts_kJ_per_mol": {"ωB97M-V energy in a vacuum": -775.2, "ωB97M-V SMD solvation": 734.3, "B3LYP-D4 nuclear motion, with spin and symmetry": 27.5, "total with no outer waters": -13.4, "ωB97M-V change to the model with outer waters": -3.7, "total with 12 outer waters": -17.2}, "species": [{"species": "[Co(H₂O)₆]²⁺", "spin": "quartet", "spins_tried": ["quartet"], "ωB97M-V_⟨S²⟩": 3.754, "coordination_number": 6, "shape": "octahedral", "bonds_to_the_centre": [{"donor": "H₂O", "B3LYP-D4_lengths_Å": [2.112, 2.113, 2.113, 2.126, 2.126, 2.126], "ωB97M-V_bond_orders": [0.16, 0.16, 0.16, 0.16, 0.16, 0.16]}], "ωB97M-V_charges_e": {"Co": 1.44, "H₂O, on average": 0.09}, "ωB97M-V_spin_on_the_centre": 2.8, "most_positive_proton": {"on": "O", "ωB97M-V_charge_e": 0.436, "B3LYP-D4_bond_length_Å": 0.971}, "ωB97M-V_levels_eV": {"highest filled": -10.672, "lowest empty": 0.311}, "ωB97M-V_dipole_D": 8.37, "ωB97M-V_SMD_solvation_energy_kJ_per_mol": -928.8, "B3LYP-D4_zero_point_energy_kJ_per_mol": 384.8, "B3LYP-D4_symmetric_stretch_of_the_bonds_to_the_centre_cm⁻¹": 346, "symmetry_number": 24, "searched": {"relaxations by the learned potential": 396, "constitutions ranked by DFT": 13, "forms that DFT began to relax": 12}, "other_forms": [{"form": "[Co(H₂O)₅]²⁺", "spin": "quartet", "shape": "trigonal bipyramidal", "donors": {"H₂O": 5}, "free_energy_above_it_with_no_outer_waters_kJ_per_mol": {"ωB97M-V": 27.5, "PBE0-D3(BJ)": 23.6, "r²SCAN-D4": 29.8, "LC-ωPBE-D3(BJ)": 21.7}}], "its_clusters_with_outer_waters": [{"hydrogen_bonds_given_to_the_outer_waters": 12, "hydrogen_bonds_taken_from_them": 6, "ωB97M-V_charge_on_them_e": 0.52, "B3LYP-D4_bonds_to_the_centre_Å": {"H₂O": [2.138, 2.142, 2.143, 2.153, 2.156, 2.156]}, "ωB97M-V_chemical_potential_less_that_with_no_outer_waters_kJ_per_mol": -12.3}, {"hydrogen_bonds_given_to_the_outer_waters": 12, "hydrogen_bonds_taken_from_them": 3, "ωB97M-V_charge_on_them_e": 0.63, "B3LYP-D4_bonds_to_the_centre_Å": {"H₂O": [2.072, 2.134, 2.137, 2.148, 2.15, 2.172]}, "ωB97M-V_chemical_potential_less_that_with_no_outer_waters_kJ_per_mol": -23.4}, {"hydrogen_bonds_given_to_the_outer_waters": 12, "hydrogen_bonds_taken_from_them": 4, "ωB97M-V_charge_on_them_e": 0.59, "B3LYP-D4_bonds_to_the_centre_Å": {"H₂O": [2.073, 2.13, 2.151, 2.156, 2.162, 2.167]}, "ωB97M-V_chemical_potential_less_that_with_no_outer_waters_kJ_per_mol": -14.9}]}, {"species": "H₂NSO₃⁻", "spin": "singlet", "most_positive_proton": {"on": "N", "ωB97M-V_charge_e": 0.327, "B3LYP-D4_bond_length_Å": 1.023}, "ωB97M-V_most_negative_donor's_charge_e": -1.08, "ωB97M-V_levels_eV": {"highest filled": -9.889, "lowest empty": 1.047}, "ωB97M-V_dipole_D": 5.49, "ωB97M-V_SMD_solvation_energy_kJ_per_mol": -295.9, "B3LYP-D4_zero_point_energy_kJ_per_mol": 103.3, "symmetry_number": 1, "searched": {"relaxations by the learned potential": 176, "constitutions ranked by DFT": 1, "forms that DFT began to relax": 1}, "its_clusters_with_outer_waters": [{"hydrogen_bonds_given_to_the_outer_waters": 2, "hydrogen_bonds_taken_from_them": 6, "ωB97M-V_charge_on_them_e": -0.24, "ωB97M-V_chemical_potential_less_that_with_no_outer_waters_kJ_per_mol": 7.6}, {"hydrogen_bonds_given_to_the_outer_waters": 2, "hydrogen_bonds_taken_from_them": 6, "ωB97M-V_charge_on_them_e": -0.25, "ωB97M-V_chemical_potential_less_that_with_no_outer_waters_kJ_per_mol": 9.0}, {"hydrogen_bonds_given_to_the_outer_waters": 2, "hydrogen_bonds_taken_from_them": 7, "ωB97M-V_charge_on_them_e": -0.27, "ωB97M-V_chemical_potential_less_that_with_no_outer_waters_kJ_per_mol": 6.2}]}, {"species": "[Co(H₂NSO₃)(H₂O)₅]⁺", "spin": "quartet", "spins_tried": ["quartet"], "ωB97M-V_⟨S²⟩": 3.755, "coordination_number": 6, "shape": "octahedral", "opposite_each_other": ["H₂O and H₂O", "H₂O and H₂O", "H₂O and amide N of H₂NSO₃"], "bonds_to_the_centre": [{"donor": "amide N of H₂NSO₃", "B3LYP-D4_lengths_Å": [2.218], "ωB97M-V_bond_orders": [0.17]}, {"donor": "H₂O", "B3LYP-D4_lengths_Å": [2.121, 2.121, 2.121, 2.123, 2.123], "ωB97M-V_bond_orders": [0.16, 0.17, 0.16, 0.16, 0.17]}], "ωB97M-V_charges_e": {"Co": 1.43, "H₂NSO₃": -0.77, "H₂O, on average": 0.07}, "ωB97M-V_spin_on_the_centre": 2.8, "most_positive_proton": {"on": "O", "ωB97M-V_charge_e": 0.435, "B3LYP-D4_bond_length_Å": 0.971}, "ωB97M-V_levels_eV": {"highest filled": -10.423, "lowest empty": 0.426}, "ωB97M-V_dipole_D": 24.9, "ωB97M-V_SMD_solvation_energy_kJ_per_mol": -459.6, "B3LYP-D4_zero_point_energy_kJ_per_mol": 434.9, "symmetry_number": 4, "searched": {"relaxations by the learned potential": 220, "constitutions ranked by DFT": 25, "forms that DFT began to relax": 9}, "other_forms": [{"form": "[Co(H₂NSO₃)(H₂O)₄]⁺", "spin": "quartet", "shape": "octahedral", "donors": {"amide N of H₂NSO₃": 1, "sulfuryl O of H₂NSO₃": 1, "H₂O": 4}, "free_energy_above_it_with_no_outer_waters_kJ_per_mol": {"ωB97M-V": 10.4, "PBE0-D3(BJ)": 12.9, "r²SCAN-D4": 13.8, "LC-ωPBE-D3(BJ)": 8.1}}], "B3LYP-D4_harmonic_wavenumbers_cm⁻¹": "20 60 66 92 99 116 118 120 126 130 138 148 161 186 195 228 248 279 301 307 335 339 350 356 377 390 397 425 516 538 541 547 561 566 571 576 593 728 791 818 1028 1049 1114 1203 1214 1542 1579 1581 1581 1582 1584 3438 3458 3475 3514 3747 3747 3749 3797 3799 3824 3824 3825", "B3LYP-D4_atoms_Å": "Co 0.000 0.000 0.000; O -2.749 -1.999 -1.187; S -1.836 -1.748 -2.301; N -1.132 -0.239 -1.893; O -0.689 -2.652 -2.341; O -2.502 -1.592 -3.581; H -1.878 0.466 -1.871; H -0.493 0.034 -2.649; O 1.003 -1.832 -0.383; O -1.658 -0.839 1.023; O 1.561 0.988 -1.045; O 1.046 0.128 1.841; O -0.866 1.917 0.273; H 0.499 -2.352 -1.052; H 1.103 -2.408 0.391; H -1.427 -1.405 1.777; H -2.176 -1.400 0.401; H 2.115 1.590 -0.522; H 2.180 0.399 -1.507; H 0.734 0.801 2.468; H 2.006 0.257 1.776; H -0.366 2.541 0.824; H -1.769 1.917 0.631", "its_clusters_with_outer_waters": [{"hydrogen_bonds_given_to_the_outer_waters": 9, "hydrogen_bonds_taken_from_them": 4, "ωB97M-V_charge_on_them_e": 0.41, "B3LYP-D4_bonds_to_the_centre_Å": {"amide N of H₂NSO₃": [2.233], "H₂O": [2.105, 2.12, 2.124, 2.156, 2.161]}, "ωB97M-V_chemical_potential_less_that_with_no_outer_waters_kJ_per_mol": -22.0}], "the_first_cluster's_B3LYP-D4_atoms_Å": "Co 0.000 0.000 0.000; O -2.946 -1.657 -1.407; S -1.824 -1.703 -2.351; N -0.931 -0.303 -2.007; O -0.891 -2.795 -2.055; O -2.234 -1.648 -3.741; H -1.547 0.506 -2.146; H -0.173 -0.236 -2.719; O 1.082 -1.833 -0.377; O -1.627 -1.010 0.910; O 1.635 1.103 -0.789; O 0.825 0.150 1.986; O -0.980 1.851 0.213; H 0.479 -2.448 -0.843; H 1.357 -2.252 0.474; H -1.378 -1.792 1.466; H -2.252 -1.349 0.237; H 2.124 1.554 -0.062; H 2.287 0.537 -1.259; H 0.078 0.414 2.590; H 1.498 0.868 2.019; H -0.484 2.546 0.709; H -1.850 1.783 0.682; O -1.513 -4.641 0.040; H -1.301 -4.040 -0.704; H -0.991 -5.440 -0.128; O -3.297 1.569 1.609; H -3.764 2.394 1.811; H -3.852 1.101 0.933; O 0.311 3.765 1.728; H 0.213 4.702 1.499; H -0.016 3.668 2.663; O -1.346 0.757 3.491; H -1.592 -0.108 3.903; H -2.063 0.958 2.851; O -0.584 3.267 4.232; H 0.131 3.252 4.885; H -0.848 2.322 4.112; O -4.653 0.364 -0.419; H -4.091 -0.329 -0.824; H -5.485 -0.084 -0.201; O -0.962 -3.231 2.332; H -1.145 -3.828 1.565; H 0.014 -3.118 2.360; O -1.919 -1.736 4.475; H -1.693 -2.338 3.731; H -2.860 -1.891 4.650; O 2.515 2.250 1.526; H 1.842 2.968 1.639; H 3.351 2.580 1.884; O 3.000 -0.905 -2.079; H 2.469 -1.457 -1.459; H 3.911 -1.231 -2.043; O 1.662 -2.431 2.196; H 1.503 -1.465 2.326; H 2.509 -2.641 2.616; O 1.136 -0.326 -4.025; H 1.319 0.550 -4.398; H 1.910 -0.524 -3.451"}], "run_times": ["a search by a learned potential (OrbMol-v2, with a cheap continuum), with single points by B3LYP-D4 in C-PCM water in PySCF, 4 runs (3 to 22 atoms): 18 to 286 s each on 8 vCPUs (AMD EPYC).", "relaxation of the likeliest forms by B3LYP-D4 in C-PCM water, in PySCF, 2 runs (22 atoms): 819 to 1,046 s each on 8 vCPUs (AMD EPYC, Intel Xeon).", "a search by a learned potential (OrbMol-v2, with a cheap continuum), with single points and forces by B3LYP-D4 in C-PCM water in PySCF (22 atoms): 264 s on 8 vCPUs (AMD EPYC).", "relaxation of the likeliest forms by B3LYP-D4 in C-PCM water, in PySCF, 2 runs (3 to 7 atoms): 17 to 68 s each on 4 vCPUs (AMD EPYC).", "vibrations by B3LYP-D4 in C-PCM water, in PySCF, 2 runs (3 to 7 atoms): 5 to 59 s each on 4 vCPUs (AMD EPYC).", "def2-TZVPD single points in PySCF, in four functionals in SMD water, and in ωB97M-V also in C-PCM and a vacuum, 10 runs (3 to 23 atoms): 11 to 1,834 s each on 4 vCPUs (AMD EPYC, Intel Xeon).", "vibrations by B3LYP-D4 in C-PCM water, in PySCF, 4 runs (16 to 23 atoms): 251 to 924 s each on 16 vCPUs (AMD EPYC, Intel Xeon).", "a search of outer waters by a learned potential (OrbMol-v2, with a cheap continuum), 7 runs (43 to 59 atoms): 357 to 1,685 s each on 32 vCPUs (AMD EPYC, Intel Xeon).", "relaxation with outer waters by B3LYP-D4 in C-PCM water, in PySCF, 6 runs (43 to 55 atoms): 400 to 1,806 s each on 16 vCPUs (AMD EPYC, Intel Xeon).", "vibrations with outer waters by B3LYP-D4 in C-PCM water, in PySCF, 17 runs (43 to 59 atoms): 1,380 to 2,323 s each on 32 vCPUs (AMD EPYC, Intel Xeon).", "def2-TZVPD single points in PySCF, in three functionals in SMD water, 6 runs (43 to 55 atoms): 456 to 1,709 s each on 16 vCPUs (AMD EPYC).", "a search by a learned potential (OrbMol-v2, with a cheap continuum), with single points and forces by B3LYP-D4 in C-PCM water in PySCF (26 atoms): 1,077 s on 16 vCPUs (AMD EPYC).", "relaxation of the likeliest forms by B3LYP-D4 in C-PCM water, in PySCF (23 atoms): 3,785 s on 16 vCPUs (AMD EPYC).", "relaxation with outer waters by B3LYP-D4 in C-PCM water, in PySCF (59 atoms): 1,543 s on 32 vCPUs (AMD EPYC).", "def2-TZVPD single points in PySCF, in three functionals in SMD water (59 atoms): 1,188 s on 32 vCPUs (AMD EPYC)."]}